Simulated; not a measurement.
{"formula": "K3CrBrF6", "space_group": "Pbam", "property": "Bader charges", "method": {"name": "r²SCAN+U (U = 1 eV on Cr), with Bader's analysis of the density", "program": "our DFT code", "known_error": "In our tests on over 100 crystals, our DFT code's and VASP's mean charges of an element differed by 0.01 e in the median, and by about 0.3 e at most, in perchlorates, where our DFT code's match a calculation with all the electrons."}, "notes": ["A Bader charge is not an oxidation state: in a salt it's usually smaller, and in an alloy it also counts how the atoms share the space.", "Our own script averages the atoms' charges, and gives any maximum of the density on a bond between two like atoms of a non-metal or metalloid to those atoms.", "The remaining notes are on the crystal's structure and ground state.", "In our tests on five chlorides and bromides, the gap in r²SCAN with a U was up to 1.5 eV too narrow. We have tested no fluoride, whose gap may be several eV too narrow.", "r²SCAN+U can choose the wrong magnetic order, or give one to a crystal that really has none.", "With a U, an order of the d orbitals can distort a crystal far more than it really does."], "caution": "The crystal's structure or ground state is in some doubt; see the notes after the results.", "values": {"mean_charges_e": {"K": 0.89, "Cr": 2.32, "Br": -0.78, "F": -0.7}, "mean_basin_volumes_Å3": {"K": 20.7, "Cr": 6.3, "Br": 39.3, "F": 16.5}}, "structure": {"cell": {"a": 8.233, "b": 8.282, "c": 6.056}, "sites": [["K", "2a", 0, 0, 0], ["K", "4h", 0.1585, 0.3404, 0.5], ["Cr", "2c", 0, 0.5, 0], ["Br", "2b", 0, 0, 0.5], ["F", "4g", 0.1557, 0.3438, 0], ["F", "8i", 0.1099, 0.6083, 0.2198]], "relaxed_in": "r²SCAN+U (U = 1 eV on Cr)", "starting_structure": "a calculated one from the Open Quantum Materials Database"}, "ground_state": {"method": "r²SCAN+U", "program": "our DFT code", "energy_above_hull_meV_per_atom": 91, "magnetic_order": "ferromagnetic", "kind_of_order_is_decided_in_this_method": false}, "notes_on_the_results": {"notes": ["The remaining notes are on the crystal's structure and ground state.", "The crystal's structure is within 0.1 Å of space group P4/mbm.", "The crystal's relaxation began in space group P4/mbm with 22 atoms in the primitive cell, and didn't keep that symmetry.", "The magnetic order is undecided, since the lowest states are too close to rank with confidence."]}, "run_times": {"this_property": ["Our DFT code, r²SCAN+U single point with Bader charges (22 atoms, 108 k-points, spin-polarised): 58 s on 16 vCPUs (Intel Xeon)."]}}